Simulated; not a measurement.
{"subject": "A step of wet etching: the Si–Si bond of Si(OH)₃–SiH₃, attacked in water by H₃O⁺ (hydrolysis), with 3 further water molecules", "context": "The cluster is a free molecule that stands for one site of silicon, with no lattice to hold it. The etchant is met in acid baths. Clusters and etchants are crossed systematically, so this needn't be a workable etch, and one step's rate isn't a film's etch rate.", "cluster_smiles": "O[Si:1](O)(O)[SiH3:2]", "etchant_smiles": "[OH3+:3]", "numbered_atoms": "1 is the centre, 2 leaves it, and 3 or an atom like it attacks. Protons on N, O, S and halogens are free to move, so the names are of the starting forms.", "total_charge": 1, "method": {"search": "A learned potential (OrbMol-v2), with a correction for the solvent that we fitted to DFT, searched at random for the complexes, intermediates and saddles, with protons passing directly or by way of the other molecules. It kept only paths on which the named etchant breaks the named bond, though a water may bind the centre too, and which leave the cluster's other bonds whole. So an attack by another of the molecules, on another bond or on a capping group may be faster. Most of that search ran on a quicker network that we taught to copy the potential, which then refined the lowest. All structures are closed shells, so no path by way of radicals, or of the solid's own electrons and holes, was searched.", "structures_and_vibrations": "B3LYP-D4 in PySCF, in a C-PCM continuum of water with SMD's radii (but at least 2 Å for metals), then converged the lowest candidates, followed each saddle downhill to both its ends by relaxations in short steps, and gave the vibrations, by differences of its forces. Its basis is def2-SVP on H to F, and def2-TZVP on heavier atoms without the main groups' f functions, with diffuse functions on N, chalcogens and halogens. Every structure, vibration and energy here is from DFT or beyond. ", "energies": "Final energies are single points by PySCF, in the def2-TZVPD basis with density fitting, in SMD's continuum of water at 25 °C, with SMD18's radii for Br and I and at least 2 Å for each metal. Elements past Kr have def2's scalar-relativistic core potentials, and there is no other relativity, no spin–orbit coupling and no counterpoise correction. The second continuum is C-PCM, with 1.2 times the van der Waals radii (1.32 Å for H, and at least 2.4 Å for metals) and no surface tensions. The values in a vacuum are on the same structures. There most ions with two or more negative charges don't bind their last electrons, which only the basis holds in. CCSD(T) is a composite estimate of its basis limit in a vacuum, with ωB97M-V's solvation energy added: Hartree–Fock in quadruple zeta, MP2's correlation extrapolated from triple and quadruple zeta (both by PySCF), and Psi4's DLPNO-CCSD(T) less its local MP2 in triple zeta, with its normal cut-offs, but for a tight one on pairs and looser ones on triples. The bases are jun-cc-pV(n+d)Z for H, B to F and Al to Cl, cc-pwCVnZ for the d block, and aug-cc-pwCVnZ less its highest diffuse shell for the heavier p block, with core potentials from Cu on. The d block's outer cores and the heavier p block's d shells are correlated, and other cores are frozen. On 14 small reactions of ours, the local approximation was 0.014 eV (0.6% of their mean size) from canonical CCSD(T) on average, and at most 0.04 eV (3%), and bound every complex a little too weakly.", "charges_and_bond_orders": "Charges, Wiberg's bond orders (both in intrinsic atomic orbitals) and frontier levels are ωB97M-V's in SMD. Atoms are numbered by their lines in that point's own structure, and angles are in degrees.", "free_energies": "A free energy adds to each method's energy the zero-point and thermal terms of a rigid rotor and harmonic oscillator, with Grimme's free-rotor entropy for soft modes, at 1 mol/L. Each state is the lowest arrangement that was found for it, with no symmetry number or entropy of conformers, so values are for one bond. Changes of conformer and of hydrogen bonds, the moves of protons away from an intermediate's centre or within the reactants' and products' complexes, and a metal's uptake of water are all taken to be fast.", "barriers_and_rates": "The barrier is the largest rise in free energy along the path, from the separate reactants, their complex, or any intermediate that is reached before that rise's top. B3LYP-D4, with estimated thermal terms, judges which minima off the path are so reached. But where such a minimum seemed deep enough to raise the barrier, and its way in lay within about 30 kJ/mol of that top, ωB97M-V at 25 °C settles it for all methods. Every method's barrier is along the path that is lowest by ωB97M-V, which needn't be its own lowest. Rates are Eyring's, with no tunnelling or recrossing. The continuum is that of pure water at 25 °C at every temperature, which is a rough stand-in for a hot or concentrated bath, and its own entropy is counted in the energy. Bringing molecules together costs a gas's entropy here, so a barrier from the separate reactants probably grows too fast with temperature, by roughly 15 kJ/mol in 100 K, and these rates give no reliable activation energy."}, "known_errors": "These calculations missed their check against measurements, in every method. On 31 measured rates of molecules in water, ωB97M-V's barriers are 13 kJ/mol (17%) off on average, which is over a hundredfold in rate. It orders 49 of 53 clearly different pairs of molecules' rates rightly, but its differences are about as far off as the measured ones are large. Against 19 etch rates of Si, Ge and their compounds, each taken as one site's barrier, it's 27 kJ/mol (30%) off, and orders only 16 of 21 clear pairs rightly, so it doesn't predict selectivities. Its 22 activation energies are 30 kJ/mol (51%) too low on average. No molecule tested an oxidation, fluoride's attack on Si, or any bond of Si or Ge but Si–O, and nothing tested HfO₂, ZrO₂, a low-k film or any III–V compound but AlN. For Si–Si and Si–H bonds, ωB97M-V's barriers are 4 kJ/mol (5%) off on average against five etch rates of silicon, in baths with no oxidant. H₃O⁺ has to stay beside the bond, and one of its own few waters attacks, so its barrier is probably higher than in a bath. Water's own path also runs in such a bath, so a barrier above water's doesn't mean that this etchant slows the step. In our own tests, three new searches in place of the one, with an earlier and less thorough way of following them up, moved 102 barriers by 4 kJ/mol (6%) on average, 13 of them by over 10, and by at most 26. Converging and vibrating the structures again in a triple-zeta basis on every atom moved 21 smaller cases' barriers by 1.2 kJ/mol (1.4%) on average, and by at most 4. The forces leave out the grid's response. Adding it, on a finer grid, moved 34 structures' free energies by 0.3 kJ/mol on average (0.4% of a typical barrier), and by at most 3.", "separate_reactants": {"about": "The zero of every level is the cluster alone at 1 mol/L, and the etchant together with its waters at 1 mol/L, each in the continuum.", "cluster": {"centre": "Si2", "centre's_charge": 1.56, "centre's_neighbours": [{"atoms": "Si2–Si5", "group": "SiH₃, which leaves", "length_ang": 2.341, "bond_order": 0.9, "charge": 0.3}, {"atoms": "Si2–O1", "group": "OH", "length_ang": 1.649, "bond_order": 0.74, "charge": -0.91, "hydrogen_bonds_accepted": 0, "angle_from_the_leaving_atom": 114}, {"atoms": "Si2–O3", "group": "OH", "length_ang": 1.648, "bond_order": 0.76, "charge": -0.91, "hydrogen_bonds_accepted": 0, "angle_from_the_leaving_atom": 105}, {"atoms": "Si2–O4", "group": "OH", "length_ang": 1.649, "bond_order": 0.74, "charge": -0.91, "hydrogen_bonds_accepted": 0, "angle_from_the_leaving_atom": 114}], "highest_filled_eV": -10.131, "lowest_empty_eV": 0.69}, "etchant_with_its_waters": {"molecules": "H₃O⁺ + 3 H₂O", "highest_filled_eV": -12.24, "imaginary_modes_counted_as_real_per_cm": ["30i"]}}, "mechanism": "associative: the centre takes a new group, and the bond breaks afterwards", "lowest_path_found": [{"point": "the reactants' complex", "molecules": "Si₂H₆O₃ + H₃O⁺ + 3 H₂O", "free_energy_at_25_C_kJ_per_mol": {"ωB97M-V": 29.2, "PBE0-D3(BJ)": 21.8, "r²SCAN-D4": 22.2, "LC-ωPBE-D3(BJ)": 30.2, "CCSD(T)": 30.5, "ωB97M-V in C-PCM": 26.7}, "energy_without_thermal_terms_by_ωB97M-V_kJ_per_mol": -38.8, "centre": "Si2", "centre's_charge": 1.54, "centre's_neighbours": [{"atoms": "Si2–Si5", "group": "SiH₃, which leaves", "length_ang": 2.341, "bond_order": 0.91, "charge": 0.32}, {"atoms": "Si2–O1", "group": "OH", "length_ang": 1.658, "bond_order": 0.7, "charge": -0.88, "hydrogen_bonds_accepted": 1, "angle_from_the_leaving_atom": 112}, {"atoms": "Si2–O3", "group": "OH", "length_ang": 1.628, "bond_order": 0.81, "charge": -0.92, "hydrogen_bonds_accepted": 0, "angle_from_the_leaving_atom": 109}, {"atoms": "Si2–O4", "group": "OH", "length_ang": 1.662, "bond_order": 0.71, "charge": -0.88, "hydrogen_bonds_accepted": 1, "angle_from_the_leaving_atom": 112}]}, {"point": "saddle 1", "what": "Between the two ends of its descents, Si2–O7 forms and H16 moves from O8 to O6.", "unstable_mode_per_cm": "67i", "that_mode_mostly_changes": ["Si2–O7"], "free_energy_at_25_C_kJ_per_mol": {"ωB97M-V": 82.4, "PBE0-D3(BJ)": 83.7, "r²SCAN-D4": 79.7, "LC-ωPBE-D3(BJ)": 85.7, "CCSD(T)": 88.8, "ωB97M-V in C-PCM": 86.4}, "energy_without_thermal_terms_by_ωB97M-V_kJ_per_mol": 12.6, "centre": "Si2", "centre's_charge": 1.5, "centre's_neighbours": [{"atoms": "Si2–Si5", "group": "SiH₃, which leaves", "length_ang": 2.34, "bond_order": 0.91, "charge": 0.32}, {"atoms": "Si2–O1", "group": "OH", "length_ang": 1.744, "bond_order": 0.59, "charge": -0.85, "hydrogen_bonds_accepted": 1, "angle_from_the_leaving_atom": 102}, {"atoms": "Si2–O3", "group": "OH", "length_ang": 1.671, "bond_order": 0.7, "charge": -0.89, "hydrogen_bonds_accepted": 1, "angle_from_the_leaving_atom": 120}, {"atoms": "Si2–O4", "group": "OH", "length_ang": 1.66, "bond_order": 0.74, "charge": -0.91, "hydrogen_bonds_accepted": 0, "angle_from_the_leaving_atom": 119}, {"atoms": "Si2–O7", "group": "OH₂", "length_ang": 2.203, "bond_order": 0.23, "charge": -0.73, "hydrogen_bonds_accepted": 0, "angle_from_the_leaving_atom": 84}], "other_changing_bonds": [{"atoms": "O6–H16", "length_ang": 1.047, "bond_order": 0.61}, {"atoms": "O8–H16", "length_ang": 1.49, "bond_order": 0.21}]}, {"point": "intermediate 1", "what": "an adduct", "molecules": "Si₂H₈O₄ + H₃O⁺ + 2 H₂O", "free_energy_at_25_C_kJ_per_mol": {"ωB97M-V": 79.4, "PBE0-D3(BJ)": 79.4, "r²SCAN-D4": 75.0, "LC-ωPBE-D3(BJ)": 81.3, "CCSD(T)": 85.7, "ωB97M-V in C-PCM": 83.5}, "energy_without_thermal_terms_by_ωB97M-V_kJ_per_mol": 10.9, "centre": "Si2", "centre's_charge": 1.5, "centre's_neighbours": [{"atoms": "Si2–Si5", "group": "SiH₃, which leaves", "length_ang": 2.345, "bond_order": 0.9, "charge": 0.31}, {"atoms": "Si2–O1", "group": "OH", "length_ang": 1.769, "bond_order": 0.56, "charge": -0.84, "hydrogen_bonds_accepted": 1, "angle_from_the_leaving_atom": 99}, {"atoms": "Si2–O3", "group": "OH", "length_ang": 1.676, "bond_order": 0.7, "charge": -0.89, "hydrogen_bonds_accepted": 1, "angle_from_the_leaving_atom": 120}, {"atoms": "Si2–O4", "group": "OH", "length_ang": 1.665, "bond_order": 0.73, "charge": -0.91, "hydrogen_bonds_accepted": 0, "angle_from_the_leaving_atom": 119}, {"atoms": "Si2–O7", "group": "OH₂", "length_ang": 2.06, "bond_order": 0.3, "charge": -0.71, "hydrogen_bonds_accepted": 0, "angle_from_the_leaving_atom": 87}]}, {"point": "saddle 2", "what": "Between the two ends of its descents, Si2–Si5 breaks, H10 moves from O1 to Si5, H16 moves from O7 to O9 and H21 moves from O8 to O1.", "unstable_mode_per_cm": "123i", "that_mode_mostly_changes": ["Si2–Si5"], "free_energy_at_25_C_kJ_per_mol": {"ωB97M-V": 139.3, "PBE0-D3(BJ)": 138.2, "r²SCAN-D4": 135.2, "LC-ωPBE-D3(BJ)": 156.0, "CCSD(T)": 154.0, "ωB97M-V in C-PCM": 158.2}, "energy_without_thermal_terms_by_ωB97M-V_kJ_per_mol": 77.5, "centre": "Si2", "centre's_charge": 1.88, "centre's_neighbours": [{"atoms": "Si2–Si5", "group": "SiH₃, which leaves", "length_ang": 3.244, "bond_order": 0.23, "charge": -0.26}, {"atoms": "Si2–O1", "group": "OH", "length_ang": 1.67, "bond_order": 0.66, "charge": -0.84, "hydrogen_bonds_accepted": 1, "angle_from_the_leaving_atom": 79}, {"atoms": "Si2–O3", "group": "OH", "length_ang": 1.638, "bond_order": 0.76, "charge": -0.9, "hydrogen_bonds_accepted": 0, "angle_from_the_leaving_atom": 81}, {"atoms": "Si2–O4", "group": "OH", "length_ang": 1.638, "bond_order": 0.76, "charge": -0.9, "hydrogen_bonds_accepted": 0, "angle_from_the_leaving_atom": 81}, {"atoms": "Si2–O7", "group": "OH", "length_ang": 1.678, "bond_order": 0.64, "charge": -0.84, "hydrogen_bonds_accepted": 1, "angle_from_the_leaving_atom": 177}], "other_changing_bonds": [{"atoms": "O1–H21", "length_ang": 1.487, "bond_order": 0.2}, {"atoms": "Si5–H10", "length_ang": 2.702, "bond_order": 0.04}, {"atoms": "O7–H16", "length_ang": 1.452, "bond_order": 0.22}, {"atoms": "O8–H21", "length_ang": 1.04, "bond_order": 0.62}, {"atoms": "O9–H16", "length_ang": 1.05, "bond_order": 0.6}]}, {"point": "the products' complex", "molecules": "SiH₄O₄ + SiH₄ + H₃O⁺ + 2 H₂O", "energy_without_thermal_terms_by_ωB97M-V_kJ_per_mol": -134.3, "centre": "Si2", "centre's_charge": 1.96, "centre's_neighbours": [{"atoms": "Si2–Si5", "group": "SiH₄, which leaves", "length_ang": 4.1, "bond_order": 0, "charge": 0.58}, {"atoms": "Si2–O1", "group": "OH", "length_ang": 1.619, "bond_order": 0.79, "charge": -0.92, "hydrogen_bonds_accepted": 0}, {"atoms": "Si2–O3", "group": "OH", "length_ang": 1.626, "bond_order": 0.78, "charge": -0.9, "hydrogen_bonds_accepted": 0}, {"atoms": "Si2–O4", "group": "OH", "length_ang": 1.643, "bond_order": 0.73, "charge": -0.89, "hydrogen_bonds_accepted": 1}, {"atoms": "Si2–O8", "group": "OH", "length_ang": 1.652, "bond_order": 0.69, "charge": -0.87, "hydrogen_bonds_accepted": 1}]}], "barrier": {"range_over_the_methods_kJ_per_mol": 23.0, "that_range_as_percent_of_ωB97M-V's_barrier": 17, "by_ωB97M-V_it_runs": "from the separate reactants to saddle 2", "its_parts_by_ωB97M-V_kJ_per_mol": {"energy_in_a_vacuum": 231.8, "the_continuum": -154.3, "zero_point_energy": 7.5, "thermal_enthalpy": -4.7, "minus_T_times_entropy": 59.1}, "the_same_rise_by_the_structures'_B3LYP-D4_kJ_per_mol": 152.1}, "rates": [{"celsius": 25, "barrier_by_ωB97M-V_kJ_per_mol": 139.3, "log10_of_the_rate_per_second_with_1_mol_per_L_of_etchant": {"ωB97M-V": -11.6, "PBE0-D3(BJ)": -11.4, "r²SCAN-D4": -10.9, "LC-ωPBE-D3(BJ)": -14.5, "CCSD(T)": -14.2, "ωB97M-V in C-PCM": -14.9}, "log10_of_the_dilute_rate_constant_from_the_separate_reactants_by_ωB97M-V_L_per_mol_s": -11.6}, {"celsius": 80, "barrier_by_ωB97M-V_kJ_per_mol": 150.3, "log10_of_the_rate_per_second_with_1_mol_per_L_of_etchant": {"ωB97M-V": -9.4, "PBE0-D3(BJ)": -9.2, "r²SCAN-D4": -8.8, "LC-ωPBE-D3(BJ)": -11.8, "CCSD(T)": -11.5, "ωB97M-V in C-PCM": -12.2}}, {"celsius": 160, "barrier_by_ωB97M-V_kJ_per_mol": 166.4, "log10_of_the_rate_per_second_with_1_mol_per_L_of_etchant": {"ωB97M-V": -7.1, "PBE0-D3(BJ)": -7.0, "r²SCAN-D4": -6.6, "LC-ωPBE-D3(BJ)": -9.1, "CCSD(T)": -8.9, "ωB97M-V in C-PCM": -9.4}}], "net_reaction": {"about": "That bond's reaction with the neutral reagent, between separate molecules in the continuum with no explicit water, each at 1 mol/L but for water, which is pure. Against eight measured equilibria, ωB97M-V's net reactions are 28 kJ/mol (109%) too favourable for the four in which HF replaces a borate's OH, and 6 (47%) off on average for the rest.", "smiles": "O + O[Si](O)(O)[SiH3] >> O[Si](O)(O)O + [SiH4]", "free_energy_at_25_C_kJ_per_mol": {"ωB97M-V": -129.6, "PBE0-D3(BJ)": -109.9, "r²SCAN-D4": -124.5, "LC-ωPBE-D3(BJ)": -115.9, "CCSD(T)": -125.7, "ωB97M-V in C-PCM": -133.7}, "energy_without_thermal_terms_by_ωB97M-V_kJ_per_mol": -115.5}, "other_saddles_or_held_points": {"about": "These are the structures' own B3LYP-D4 energies, with no thermal terms, above the reactants' complex. None is on the paths above.", "list": [{"between": ["the reactants' complex", "a side reaction's product"], "is_a_saddle": true, "energy_kJ_per_mol": 104.3, "changing_bonds_ang": ["O–Si 1.75", "O–H 1.41", "Si–O 1.93", "O–H 1.07", "O–H 1.64"]}, {"between": ["the products' complex", "an adduct"], "is_a_saddle": true, "energy_kJ_per_mol": 139.7, "changing_bonds_ang": ["O–H 1.54", "Si–Si 3.22", "O–H 1.03"]}, {"between": ["the reactants' complex", "the products' complex"], "is_a_saddle": true, "energy_kJ_per_mol": 153.0, "changing_bonds_ang": ["Si–Si 3.08", "O–H 1.49", "O–H 1.04", "O–H 1.49", "O–H 1.04"]}]}, "starts_in_the_search": 7748, "series": ["Si–SiH₃, with OH or SiH₃ on the centre, in which what changes is the number of SiH₃ groups on the centre", "Si–SiH₃, with H or OH on the centre, in which what changes is the number of OH groups on the centre", "Si–SiH₃, with OH or F on the centre, in which what changes is the number of F groups on the centre", "M(OH)₃–M′H₃, in which what changes is the elements M and M′", "Si(OH)₃ bound to a larger piece of Si or SiGe, in which what changes is the group that leaves", "Si(OH)₃ bound to a substituted Si, in which what changes is the group that leaves", "Si(OH)₃ bound to a dopant, in which what changes is the group that leaves", "Si(OH)₃–SiH₃ with each etchant"], "structures_ang": {"the separate cluster": ["O -1.732 -1.015 0.006", "Si -0.203 -0.495 -0.323", "O 0.936 -1.598 0.124", "O -0.298 -0.325 -1.960", "Si 0.374 1.481 0.791", "H -1.951 -1.254 0.920", "H 0.886 -2.505 -0.220", "H 0.492 -0.037 -2.441", "H 0.319 1.281 2.263", "H -0.574 2.564 0.421", "H 1.750 1.904 0.418"], "the reactants' complex": ["O 0.351 -1.520 0.922", "Si -1.107 -0.829 0.539", "O -1.101 0.682 1.145", "O -1.129 -0.842 -1.123", "Si -2.914 -1.997 1.460", "O 1.197 -0.363 -2.522", "O 0.140 2.764 -0.134", "O 2.206 1.338 -0.919", "O 2.703 -0.122 1.106", "H 0.534 -2.427 0.629", "H -0.647 1.431 0.688", "H 0.320 -0.565 -2.115", "H -2.818 -3.437 1.106", "H -2.907 -1.864 2.940", "H -4.194 -1.457 0.933", "H 1.817 0.671 -1.609", "H 1.003 -0.012 -3.406", "H -1.928 -0.548 -1.590", "H -0.393 3.132 -0.860", "H 0.352 3.519 0.439", "H 1.447 1.944 -0.648", "H 2.449 0.783 -0.079", "H 2.749 0.372 1.940", "H 1.871 -0.652 1.156"], "saddle 1": ["O 0.828 -1.187 -1.177", "Si -0.199 -0.297 -0.084", "O 0.846 -0.420 1.214", "O -0.197 1.181 -0.839", "Si -2.151 -1.589 -0.122", "O 3.251 -0.527 -1.345", "O -1.308 0.908 1.390", "O 3.250 1.016 0.654", "O -3.546 2.126 0.539", "H 0.451 -1.474 -2.023", "H 1.389 -1.224 1.209", "H 0.292 1.200 -1.676", "H -2.387 -2.172 1.226", "H -3.325 -0.749 -0.478", "H -2.059 -2.704 -1.103", "H 3.365 0.103 -0.517", "H 2.249 -0.850 -1.321", "H 3.825 -1.304 -1.220", "H -2.141 1.369 1.095", "H -1.501 0.496 2.246", "H 2.425 0.693 1.078", "H 3.953 0.888 1.311", "H -3.357 2.959 0.076", "H -3.953 1.558 -0.135"], "intermediate 1": ["O 0.832 -1.335 -0.968", "Si -0.234 -0.310 0.002", "O 0.738 -0.459 1.360", "O -0.069 1.084 -0.892", "Si -2.206 -1.567 -0.171", "O 3.255 -0.755 -1.038", "O -1.276 0.966 1.239", "O 3.232 0.864 0.918", "O -3.345 2.272 0.241", "H 0.491 -1.672 -1.811", "H 1.262 -1.275 1.375", "H 0.451 0.977 -1.703", "H -2.556 -2.132 1.161", "H -3.338 -0.709 -0.612", "H -2.076 -2.695 -1.132", "H 3.472 -0.289 -1.866", "H 2.222 -1.027 -1.067", "H 3.351 -0.077 -0.255", "H -2.062 1.468 0.868", "H -1.528 0.626 2.113", "H 2.366 0.592 1.293", "H 3.886 0.692 1.615", "H -3.077 3.058 -0.263", "H -3.791 1.703 -0.407"], "saddle 2": ["O -1.208 0.507 -0.366", "Si 0.315 1.117 -0.679", "O 0.351 2.617 -1.336", "O 1.474 0.020 -1.048", "Si -0.644 0.349 -3.682", "O 0.134 -2.123 2.492", "O 0.831 1.440 0.885", "O -1.933 -0.768 1.692", "O 1.905 -0.224 2.413", "H -1.668 0.238 -1.184", "H 0.013 2.662 -2.245", "H 1.370 -0.398 -1.919", "H 0.312 -0.624 -4.358", "H -1.953 -0.313 -4.081", "H -0.618 1.450 -4.730", "H 1.479 0.484 1.766", "H 0.022 -2.527 3.371", "H 0.322 -2.862 1.885", "H 1.270 -1.018 2.460", "H 0.438 2.184 1.366", "H -1.635 -0.231 0.852", "H -2.183 -0.134 2.389", "H 2.747 -0.531 2.027", "H -1.140 -1.314 2.031"], "the products' complex": ["O -0.691 -1.421 0.733", "Si -1.629 -0.413 -0.119", "O -2.753 -1.258 -0.935", "O -2.419 0.702 0.792", "Si 1.493 -1.696 -2.447", "O 1.740 -0.457 1.649", "O -0.734 2.781 1.740", "O -0.626 0.476 -1.085", "O 1.166 1.760 0.412", "H 0.173 -1.118 1.100", "H -2.487 -2.046 -1.435", "H -3.123 0.419 1.396", "H 2.035 -1.312 -1.123", "H 0.155 -2.316 -2.291", "H 1.399 -0.503 -3.323", "H 2.493 -0.950 1.283", "H 2.409 -2.683 -3.075", "H 1.884 -0.428 2.610", "H -0.628 2.750 2.705", "H -1.432 2.119 1.530", "H 0.604 1.341 -0.307", "H -1.010 1.042 -1.774", "H 0.468 2.245 1.019", "H 1.513 0.968 0.944"]}, "run_times": ["search by a learned potential (OrbMol-v2) plus a model of solvation (24 atoms): 591 s on 32 vCPUs (AMD EPYC).", "convergence of saddles, with the descents to their ends, by B3LYP-D4 in C-PCM water, in PySCF, 7 runs (24 atoms): 295 to 1,394 s each on 8 vCPUs (AMD EPYC).", "relaxation of the lowest candidates by B3LYP-D4 in C-PCM water, in PySCF, 3 runs (24 atoms): 240 to 458 s each on 8 vCPUs (AMD EPYC).", "vibrations by B3LYP-D4 in C-PCM water, in PySCF, 5 runs (24 atoms): 434 to 941 s each on 16 vCPUs (AMD EPYC, Intel Xeon).", "search by a learned potential (OrbMol-v2) plus a model of solvation, 2 runs (11 to 13 atoms): 36 to 310 s each on 16 vCPUs (AMD EPYC).", "relaxation of the lowest candidates by B3LYP-D4 in C-PCM water, in PySCF, 5 runs (3 to 13 atoms): 15 to 107 s each on 4 vCPUs (AMD EPYC).", "vibrations by B3LYP-D4 in C-PCM water, in PySCF, 5 runs (3 to 13 atoms): 7 to 167 s each on 4 vCPUs (AMD EPYC, Intel Xeon).", "search by a learned potential (OrbMol-v2) plus a model of solvation, 3 runs (3 to 9 atoms): 10 to 208 s each on 4 vCPUs (AMD EPYC).", "def2-TZVPD single points in PySCF, in four functionals in SMD water, and in ωB97M-V also in C-PCM and a vacuum, 10 runs (3 to 24 atoms): 18 to 526 s each on 4 vCPUs (AMD EPYC, Intel Xeon)."]}